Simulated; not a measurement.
{"what": "the N 1s, Si 2p and O 1s XPS lines at a defect", "defect": "a dangling bond on Si, backed by one Ge, one O and one Si", "passivant": "NH₂", "place": "0.6 Å into the Si₀.₇₅Ge₀.₂₅ from interface 1, the upper (001) face of Si₀.₇₅Ge₀.₂₅ under SiO₂", "stack": "HfO₂/SiO₂ on Si₀.₇₅Ge₀.₂₅(001)", "series": ["XPS lines: one dangling bond's passivants (at H102, a dangling bond on Si, backed by one Ge, one O and one Si) in a stack of HfO₂/SiO₂ on Si₀.₇₅Ge₀.₂₅(001), by the passivant", "XPS lines: NH₂, at the dangling bond that H102 leaves in a stack of HfO₂/SiO₂ on Si(001), and in stacks of the same bonding, by the channel's share of Ge"], "model": "The clean cell has 289 atoms and is 10.9 × 10.9 Å in the plane. It repeats 16 Å of Si₀.₇₅Ge₀.₂₅, 6 Å of amorphous SiO₂, 10 Å of amorphous HfO₂ and 6 Å of amorphous SiO₂, with no vacuum. The cell is a periodic stack of 16 Å of Si₀.₇₅Ge₀.₂₅(001), at Si's r²SCAN lattice in the plane, and 10 Å of amorphous HfO₂, of about 9.5 g/cm³, with 6 Å of amorphous SiO₂ between them on each side. The alloy is ordered, and its outermost plane on each face is all Si. The channel's two faces have 24 Si–O and 4 Si–H bonds, and 2 Si–Si between their own atoms. The film has just enough oxygen to close every shell. The learned potentials NEP89 and PET-MAD melted the film and cooled it over about 160 ps, with restraints that kept the faces' chosen bonds, the layers and a small dipole, and kept it from crystallising. It was chosen from several such quenches for a clean gap and a weak field in the channel, in r²SCAN, as HfO₂/SiO₂ on Si(001), whose elements were then changed. r²SCAN made and undid 12 defects in it, to let it settle, and relaxed its atoms and its period. A real interface has many local structures, and this is only one model.", "method": "XPS binding energies by ΔSCF in VASP 6.6.1, with plane waves to 420 eV and PAW potentials, in the screened hybrid HSE06, the meta-GGA r²SCAN and the GGA PBEsol, each self-consistent. A binding energy is the total energy with one core electron taken from one atom, less the ground state's, with the atoms held. The valence electrons relax about the hole. The hole is spherical and has no spin, and the other core electrons are frozen, so there are no multiplets, spin–orbit splittings, satellites or widths. The structures were relaxed beforehand in our DFT code's HSE06. The runs have the one k-point (¼, ¼, ¼). The electron leaves the cell, and the hole's periodic images are removed by this study's own solution of Komsa and Pasquarello's model, with the layers' calculated optical permittivities. That leaves a lone hole at its nearest interface, with the thick layer on each side going on for ever, and with any layer of under 8.5 Å between them as it is. No layer has free carriers. The defect has the lowest form that a search found near its site, from starts that were built by rule or proposed by learned potentials. It's named as it was built, and its bonds show what it became. Only a few of the added and near atoms have a hole. Most near ones were picked for a bond to an added atom or for the largest change of their potential in our DFT code, so they aren't typical. Each charge has the spin that a search for lower electronic states found in our DFT code, and keeps it with the hole. Of the charges that stayed at the defect, those given are up to three that HSE06 has lowest as the Fermi level crosses the gap of Si₀.₇₅Ge₀.₂₅, with the one at its top, and the neutral one of a bare O vacancy. None under −4 was tried, and those over +4 only for some impurities and added protons. The defect's own images are removed by that model too, with static permittivities, and its cell is lined up with the clean stack at the far atoms. The PAW files are Ge_d_GW, H, Hf_sv_GW, N, O and Si_GW. VASP's warning from BRMIX comes once, as a charged cell's run starts from neutral atoms' densities, and is harmless there. Where mixing didn't settle, a run went on by direct minimisation, and any error from FEXCP is that first try's.", "known_errors": "Against measurements, this study's HSE06 values (r²SCAN's at metals) were off on average by 0.32 eV (28.4%) in 55 shifts of atoms at interfaces or defects (with the right sign in 50 of the 51 of 0.3 eV or more), 0.33 eV (12.1%) in 16 shifts between layers (with the right sign in 16 of the 16 of 0.3 eV or more) and 0.42 eV (42% of a typical shift of 1 eV) in 38 lines counted from another element's or from a metal's Fermi level. Our marks are 25% with nine right signs in ten for each of the first two groups, and 0.5 eV for the third. By those, the first misses. Without GeO₂'s values, whose miss led us to change Ge's PAW file, the first group was 0.29 eV (26.6%) off, and the first misses. 49 more measured values have no calculated one. A measured peak's assignment to a bonding is itself often inferred, and some were measured on another shell, as Ga's and Ge's 3d. Of the shifts in the first two groups, Si's 36 were 0.20 eV (10.8%) off; O's 12 were 0.50 eV (32.1%) off. As a test of the frozen core, HSE06's shifts between gas molecules were set against all-electron ΔSCF in PySCF: N 1s was, on average over 5 shifts, 0.07 eV (2%) off; Si 2p was, on average over 5 shifts, 0.26 eV (12%) too large; O 1s was, on average over 15 shifts, 0.02 eV (1%) off. In r²SCAN, a cell of twice the area moved six shifts in three clean stacks by up to 0.04 eV (4% of a shift of 1 eV), and a 4 × 4 mesh of k-points by up to 0.01. A shift between two layers includes this model's interface dipole. Its error can only be judged from the band offsets, which have the functional's own error too. In our DFT code's HSE06 its barrier for holes from amorphous HfO₂ into amorphous SiO₂, as a mean over its interfaces, is 0.54 eV (53%) under the median of 2 laboratories' measurements. Over this study's defects the size checks average 0.02, 0.03 and 0.07 eV at charges 0, ±1 and ±2 (about 9, 3 and 6% of the initial-state changes), though far-reaching forms have none. At ±3 and ±4, where few have one, the correction for the defect's images averages 0.4 eV (25%). No higher charge has one, so those are the least sure. ", "notes": ["A hole and its periodic images can pull an empty level under the filled ones, and the lowest state then has electrons in that level, which sudden photoemission need not put there. Where that happened or was likely, or the run didn't settle, the value is instead that of the state which direct minimisation reaches from the ground state's orbitals, with no empty bands, of which VASP warns. That is so in r²SCAN and PBEsol for O212 in the clean stack, O247 in the clean stack and O142 in the clean stack."], "conventions": "A shift is positive where the binding energy is higher, and counts from a layer's mean line in the clean stack: Si 2p from that of the Si₀.₇₅Ge₀.₂₅ and O 1s from that of the amorphous SiO₂ between interfaces 1 and 2. A mean line is that of the layer's regular inner atoms, with their mean initial state and the mean screening of up to three of them. A shift's initial-state part is that of the core's Kohn–Sham level in the ground state, and its final-state part is the rest, which comes from how the hole is screened. Each binding energy is calculated as a difference from the same line in a gas, and put on an absolute scale by the measured N 1s at 405.56 eV in NH₃ (as given in Huang, J. Chem. Theory Comput., 20, 7990, 2024), Si 2p at 107.3 eV in SiH₄ (as given in Ozaki, arXiv:1607.05544, 2016) and O 1s at 539.9 eV in H₂O (as given in Huang, J. Chem. Theory Comput., 20, 7990, 2024). A shift uses no measured value. The valence edge of Si₀.₇₅Ge₀.₂₅ is its bulk's, at the layer's middle in the clean stack, in each functional's own bands, and a crystal's includes spin–orbit coupling. Its distance from this cell's last filled level is our DFT code's, with r²SCAN's for PBEsol. A measurement from the Fermi level is higher by that level's height over the edge. An IAO charge is an atom's charge in our DFT code's intrinsic atomic orbitals, in HSE06, without the hole. Atoms keep their numbers in the clean stack. A depth counts from the plane that divides two layers, which an interface's own atoms can lie on either side of. Interface 1 is the upper (001) face of Si₀.₇₅Ge₀.₂₅ under SiO₂. Interface 2 is the first interface of SiO₂ with HfO₂. Interface 3 is the second interface of SiO₂ with HfO₂. Interface 4 is the lower (001) face of Si₀.₇₅Ge₀.₂₅ under SiO₂. Added atoms follow the last. A change is an atom's binding energy with the defect, less its own in the clean stack. Places in Å count from the defect's centre, with z across the layers.", "mean_lines_of_the_clean_stack": [{"line": "Si 2p", "layer": "Si₀.₇₅Ge₀.₂₅", "inner_atoms": 48, "of_which_a_hole_counts_in_the_mean": 1, "shift_eV": "the zero", "Si 2p binding energy from the valence edge of Si₀.₇₅Ge₀.₂₅, eV": {"HSE06": 99.41, "r²SCAN": 99.54, "PBEsol": 99.83}, "standard_deviation_of_their_initial_state_shifts_in_PBEsol_eV": 0.08, "slope_of_the_layer's_initial_state_shifts_along_z_in_PBEsol_eV_per_nm": 0.04, "part of the line that is screening by the other layers, in the continuum model, eV": 0.02}, {"line": "Si 2p", "layer": "amorphous SiO₂ between interfaces 1 and 2", "inner_atoms": 9, "of_which_a_hole_counts_in_the_mean": 3, "shift_eV": {"HSE06": 3.74, "r²SCAN": 3.82, "PBEsol": 3.44}, "Si 2p binding energy from the valence edge of Si₀.₇₅Ge₀.₂₅, eV": {"HSE06": 103.14, "r²SCAN": 103.36, "PBEsol": 103.27}, "standard_deviation_of_their_initial_state_shifts_in_PBEsol_eV": 0.21, "slope_of_the_layer's_initial_state_shifts_along_z_in_PBEsol_eV_per_nm": -0.34, "part of the line that is screening by the other layers, in the continuum model, eV": -0.55}, {"line": "O 1s", "layer": "amorphous SiO₂ between interfaces 1 and 2", "inner_atoms": 14, "of_which_a_hole_counts_in_the_mean": 3, "shift_eV": "the zero", "O 1s binding energy from the valence edge of Si₀.₇₅Ge₀.₂₅, eV": {"HSE06": 532.23, "r²SCAN": 532.53, "PBEsol": 532.67}, "standard_deviation_of_their_initial_state_shifts_in_PBEsol_eV": 0.16, "slope_of_the_layer's_initial_state_shifts_along_z_in_PBEsol_eV_per_nm": -0.34, "part of the line that is screening by the other layers, in the continuum model, eV": -0.55}, {"line": "O 1s", "layer": "amorphous HfO₂", "inner_atoms": 27, "of_which_a_hole_counts_in_the_mean": 3, "shift_eV": {"HSE06": -1.34, "r²SCAN": -1.39, "PBEsol": -1.31}, "O 1s binding energy from the valence edge of Si₀.₇₅Ge₀.₂₅, eV": {"HSE06": 530.89, "r²SCAN": 531.14, "PBEsol": 531.36}, "standard_deviation_of_their_initial_state_shifts_in_PBEsol_eV": 0.23, "slope_of_the_layer's_initial_state_shifts_along_z_in_PBEsol_eV_per_nm": 0.02, "part of the line that is screening by the other layers, in the continuum model, eV": 0.01}, {"line": "Si 2p", "layer": "amorphous SiO₂ between interfaces 3 and 4", "inner_atoms": 8, "of_which_a_hole_counts_in_the_mean": 3, "shift_eV": {"HSE06": 3.93, "r²SCAN": 4.02, "PBEsol": 3.61}, "Si 2p binding energy from the valence edge of Si₀.₇₅Ge₀.₂₅, eV": {"HSE06": 103.34, "r²SCAN": 103.55, "PBEsol": 103.44}, "standard_deviation_of_their_initial_state_shifts_in_PBEsol_eV": 0.53, "slope_of_the_layer's_initial_state_shifts_along_z_in_PBEsol_eV_per_nm": -0.11, "part of the line that is screening by the other layers, in the continuum model, eV": -0.56}, {"line": "O 1s", "layer": "amorphous SiO₂ between interfaces 3 and 4", "inner_atoms": 16, "of_which_a_hole_counts_in_the_mean": 3, "shift_eV": {"HSE06": 0.05, "r²SCAN": 0.04, "PBEsol": 0.03}, "O 1s binding energy from the valence edge of Si₀.₇₅Ge₀.₂₅, eV": {"HSE06": 532.28, "r²SCAN": 532.57, "PBEsol": 532.7}, "standard_deviation_of_their_initial_state_shifts_in_PBEsol_eV": 0.33, "slope_of_the_layer's_initial_state_shifts_along_z_in_PBEsol_eV_per_nm": -0.11, "part of the line that is screening by the other layers, in the continuum model, eV": -0.55}], "the_same_atoms_in_the_clean_stack": [{"atom": "Si91", "place": "0.6 Å into the Si₀.₇₅Ge₀.₂₅ from interface 1", "bonds_angstrom": {"H102": 1.477, "O97": 1.66, "Si88": 2.32, "Ge81": 2.339}, "iao_charge": 0.69, "Si 2p shift, eV": {"HSE06": 0.95, "r²SCAN": 1.0, "PBEsol": 0.85}, "parts_of_PBEsol's_shift_eV": {"initial_state": 0.25, "final_state": 0.6}}, {"atom": "O205", "place": "2.5 Å into the amorphous SiO₂ from interface 1", "bonds_angstrom": {"Si175": 1.616, "Si275": 1.617}, "bond_angles_degrees": [147], "iao_charge": -0.92, "O 1s shift, eV": {"HSE06": 0.0, "r²SCAN": 0.0, "PBEsol": 0.01}, "parts_of_PBEsol's_shift_eV": {"initial_state": -0.03, "final_state": 0.04}}], "with_the_defect": [{"charge": "0", "net_spin_moment_mu_B": 0, "Fermi levels at which our DFT code's HSE06 has it lowest of the charges that stayed at the defect, in eV over the valence edge of Si₀.₇₅Ge₀.₂₅ where that layer comes nearest, in a gap of 0.91 eV": [0.0, 0.91], "place": "0.3 Å into the amorphous SiO₂ from interface 1", "new_bonds_angstrom": {"Si91–N290": 1.7, "N290–H291": 1.0, "N290–H292": 1.01}, "atoms_with_a_hole": [{"atom": "N290", "which": "added", "place": "0.3 Å into the amorphous SiO₂ from interface 1", "bonds_angstrom": {"H291": 1.004, "H292": 1.007, "Si91": 1.704}, "bond_angles_degrees": [110, 118, 126], "iao_charge": -0.91, "N 1s binding energy from the valence edge of Si₀.₇₅Ge₀.₂₅, eV": {"HSE06": 397.7, "r²SCAN": 397.97, "PBEsol": 398.1}}, {"atom": "Si91", "which": "bonded to the added N", "place": "0.7 Å into the Si₀.₇₅Ge₀.₂₅ from interface 1", "bonds_angstrom": {"O97": 1.675, "N290": 1.704, "Si88": 2.315, "Ge81": 2.327}, "iao_charge": 0.97, "Si 2p shift, eV": {"HSE06": 1.09, "r²SCAN": 1.15, "PBEsol": 0.98}, "parts_of_PBEsol's_shift_eV": {"initial_state": 0.34, "final_state": 0.64}, "change_eV": {"HSE06": 0.15, "r²SCAN": 0.15, "PBEsol": 0.13}, "parts_of_PBEsol's_change_eV": {"initial_state": 0.09, "final_state": 0.04}}, {"atom": "O205", "which": "3.3 Å from the defect's centre", "place": "2.5 Å into the amorphous SiO₂ from interface 1", "bonds_angstrom": {"Si175": 1.622, "Si275": 1.624}, "bond_angles_degrees": [148], "iao_charge": -0.93, "O 1s shift, eV": {"HSE06": 0.1, "r²SCAN": 0.09, "PBEsol": 0.11}, "parts_of_PBEsol's_shift_eV": {"initial_state": 0.14, "final_state": -0.03}, "change_eV": {"HSE06": 0.1, "r²SCAN": 0.09, "PBEsol": 0.11}, "parts_of_PBEsol's_change_eV": {"initial_state": 0.17, "final_state": -0.06}}], "near_atoms_angstrom": {"N290": [0.12, 0.15, 0.02], "H292": [0.99, -0.33, 0.2], "H291": [-0.08, 0.8, 0.76], "Si91": [-1.03, -0.63, -0.97], "O97": [-2.14, -1.72, -0.35], "O129": [-1.97, 0.07, 2.04], "O272": [-0.06, -1.9, 2.18], "Ge81": [0.44, -1.82, -2.33], "O101": [1.87, -2.52, 0.44], "Si88": [-2.28, 1.0, -2.05], "O103": [1.38, 2.87, 0.72], "O205": [-0.79, 2.38, 2.2], "Si217": [-1.52, -1.35, 2.7], "Si119": [1.45, -2.49, 2.01], "Si175": [-2.24, 1.66, 2.24], "Si92": [2.13, 2.93, -0.78], "Si90": [1.5, -3.34, -0.91], "Si84": [3.1, 1.06, -1.94], "Si275": [0.15, 3.54, 1.55], "O107": [-3.13, 2.22, 1.0], "O106": [3.98, -0.46, 0.74], "O236": [2.7, -1.66, 2.65], "Si94": [-3.26, -2.85, -0.81]}, "PBEsol's initial-state changes of the near atoms' lines, with no hole, eV": {"Si91 2p": 0.09, "O97 1s": -0.07, "O129 1s": 0.07, "O272 1s": -0.01, "Ge81 2p": -0.09, "O101 1s": 0.12, "Si88 2p": -0.07, "O103 1s": 0.02, "O205 1s": 0.17, "Si217 2p": 0.04, "Si119 2p": 0.06, "Si175 2p": 0.1, "Si92 2p": -0.01, "Si90 2p": 0.04, "Si84 2p": 0.0, "Si275 2p": 0.06, "O107 1s": 0.04, "O106 1s": 0.06, "O236 1s": 0.07, "Si94 2p": 0.02}}], "agreement_of_the_functionals_on_the_changes": {"margin": 0.1, "all methods": {"on_each_atom's_sign": {"agree": 1, "disagree": 0, "too_close_to_tell": 1}, "on_each_pair's_order": {"agree": 0, "disagree": 0, "too_close_to_tell": 1}}, "r²SCAN against HSE06": {"on_each_atom's_sign": {"agree": 1, "disagree": 0, "too_close_to_tell": 1}, "on_each_pair's_order": {"agree": 0, "disagree": 0, "too_close_to_tell": 1}, "mean_difference": -0.005, "mean_absolute_difference_as_percent_of_the_mean_size": 4.0, "mean_absolute_difference_in_changes_between_atoms_as_percent_of_their_mean_size": null}, "PBEsol against HSE06": {"on_each_atom's_sign": {"agree": 1, "disagree": 0, "too_close_to_tell": 1}, "on_each_pair's_order": {"agree": 0, "disagree": 0, "too_close_to_tell": 1}, "mean_difference": -0.005, "mean_absolute_difference_as_percent_of_the_mean_size": 12.0, "mean_absolute_difference_in_changes_between_atoms_as_percent_of_their_mean_size": null}}, "median minutes for one hole on 32 CPUs, with each functional starting from the last one's orbitals": {"PBEsol": 15.8, "r²SCAN": 11.7, "HSE06": 78.2}, "run_times": ["single points of the ground state in VASP, in PBEsol, then r²SCAN, then HSE06, 2 runs (289 to 291 atoms): 5,301 to 8,295 s each on 32 vCPUs (AMD EPYC, Intel Xeon).", "single points with a core hole in VASP, in PBEsol, then r²SCAN, then HSE06, 20 runs (289 to 291 atoms): 3,864 to 10,759 s each on 32 vCPUs (AMD EPYC, Intel Xeon).", "single points with a core hole and no empty bands in VASP, from PBEsol's ground state, in PBEsol, then r²SCAN, 3 runs (289 atoms): 1,570 to 3,064 s each on 32 vCPUs (AMD EPYC, Intel Xeon)."]}